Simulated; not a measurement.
{"formula": "Mg4Ag4Ga3", "space_group": "C2/m", "property": "plasma frequency and Fermi velocity", "method": {"name": "r²SCAN", "program": "The DFT code and BoltzTraP2 26.3.1", "known_error": "In our tests on 28 metals, its plasma frequencies missed the measured ones by 13% in the median and were mostly too high, most of all in the magnets Fe and FeSn, at 1.7 and 2.6 times the measured."}, "notes": ["BoltzTraP2 interpolated the bands from 4159 irreducible k-points. The sums over the Fermi surface are at 300 K, without spin–orbit coupling. The plasma frequency is Drude's, unscreened. All electrons are taken to have one mean free path λ, which isn't calculated. Correlations that make electrons heavier are left out."], "caution": "The crystal's structure or ground state is in some doubt; see the notes after the results.", "structure": {"cell": {"a": 28.096, "b": 4.536, "c": 3.093, "beta": 91.76}, "sites": [["Mg", "4i", 0.1772, 0, 0.7061], ["Mg", "4i", 0.4456, 0, 0.3444], ["Ag", "4i", 0.0918, 0, 0.1757], ["Ag", "4i", 0.2667, 0, 0.2502], ["Ga", "2a", 0, 0, 0], ["Ga", "4i", 0.3536, 0, 0.7998]], "relaxed_in": "r²SCAN", "starting_structure": "a calculated one from the Alexandria database"}, "values": {"plasma_frequency_eV": 5.56, "rms_fermi_velocity_1e5_m_per_s": 9.28, "resistivity_times_mean_free_path_1e-16_ohm_m2": 15.4, "lowest_plasma_frequency_eV": 4.38, "highest_plasma_frequency_eV": 6.3, "resistivity_times_mean_free_path_along_best_axis_1e-16_ohm_m2": 12.5, "resistivity_times_mean_free_path_along_worst_axis_1e-16_ohm_m2": 23.9}, "ground_state": {"method": "r²SCAN", "program": "dft", "energy_above_hull_meV_per_atom": 33, "magnetic_order": "none"}, "notes_on_the_results": {"notes": ["The plasma frequency is 6.30 eV along c, 5.81 along b and 4.38 along a, with a root mean square of 5.56. On their own k-mesh, these sums have 0.25 states per eV and atom at the Fermi level.", "The resistivity times λ is 12.5 × 10⁻¹⁶ Ω m² along c, 13.8 along b and 23.9 along a, with a harmonic mean of 15.4.", "The remaining notes are on the crystal's structure and ground state.", "The crystal's relaxation moved far from the starting structure.", "The crystal's relaxation began in space group P-1 with 11 atoms in the primitive cell, and ended within 0.03 Å of the higher symmetry of space group C2/m."]}, "run_times": {"this_property": ["r²SCAN single point with band energies, 5 runs (11 atoms, 252 k-points): from 14 s (bands at 196 k-points) to 63 s (bands at 1,039 k-points) on 16 vCPUs (AMD EPYC), summing to 2.8 min.", "r²SCAN single point with band energies, 5 runs (11 atoms, 252 k-points): from 34 s (bands at 320 k-points) to 2.5 min (bands at 750 k-points) on 4 vCPUs, summing to 6.2 min.", "r²SCAN single point with band energies (11 atoms, 252 k-points, bands at 320 k-points): 3 s on one H100 GPU.", "BoltzTraP2, band interpolation and Boltzmann transport, 3 runs (11 atoms, 7 bands): from 15 s (196 irreducible k-points) to 22 s (1,501 irreducible k-points) on 4 vCPUs (AMD EPYC), summing to 53 s.", "BoltzTraP2, band interpolation and Boltzmann transport (11 atoms, 7 bands, 4,159 irreducible k-points): 82 s on 32 vCPUs (AMD EPYC).", "Together these used 1.9 vCPU-hours and 3 s of an H100."]}}